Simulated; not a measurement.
{"formula": "Sr2GeO4", "space_group": "Pna2_1", "property": "doping limits", "method": {"name": "r²SCAN supercells of the charged native defects, at one k-point, corrected for their size, and set against HSE06's band edges", "program": "VASP 6.6.1, with our DFT code for the band edges and the permittivity, and pydefect 0.10.1 for the correction", "known_error": "Where two crystals' limits differed by 0.75 eV or more, the one with the lower value had reached the higher measured carrier density in 26 of 26 p-type pairs, mostly against three oxides, and 36 of 47 n-type ones, and in wide gaps the limits can be too hopeful by 0.7 eV or more."}, "notes": ["A limit is the Fermi level at which the first of these native defects costs nothing, and says nothing of whether a dopant dissolves or is shallow.", "The remaining notes are on the crystal's structure and ground state.", "The gap in r²SCAN is typically 20 to 30% too narrow, by our tests."], "values": {"host_band_gap_eV": 5.47, "p_type_limit_above_valence_band_eV": 1.35, "n_type_limit_below_conduction_band_eV": null, "growth_for_these_limits": "the best for each doping"}, "structure": {"cell": {"a": 14.306, "b": 5.877, "c": 9.936}, "sites": [["Sr", "4a", 0.0442, 0.2237, 0], ["Sr", "4a", 0.1209, 0.203, 0.3672], ["Sr", "4a", 0.1286, 0.728, 0.7721], ["Sr", "4a", 0.2035, 0.7088, 0.142], ["Ge", "4a", 0.0207, 0.2723, 0.6536], ["Ge", "4a", 0.2355, 0.7188, 0.486], ["O", "4a", 0.005, 0.0458, 0.7651], ["O", "4a", 0.0301, 0.4782, 0.2221], ["O", "4a", 0.0433, 0.7865, 0.0051], ["O", "4a", 0.1232, 0.82, 0.5186], ["O", "4a", 0.1364, 0.3313, 0.6134], ["O", "4a", 0.2025, 0.1444, 0.135], ["O", "4a", 0.2038, 0.4652, 0.9305], ["O", "4a", 0.2478, 0.5074, 0.3624]], "relaxed_in": "r²SCAN", "starting_structure": "a calculated one from the Materials Project"}, "ground_state": {"method": "r²SCAN", "program": "our DFT code", "energy_above_hull_meV_per_atom": 0, "magnetic_order": "none"}, "notes_on_the_results": {"notes": ["The limits are from vacancies of Sr, Ge and O; the vacancy of a whole GeO₄ ion; interstitial Sr, Ge and O; the antisites O on Sr, O on Ge, Sr on O, Ge on O and Ge on Sr. Of the sites of Sr and O, only three each were calculated. Net charges are in brackets, with any spin. With its electrons paired, each is taken at its usual charges, or, if it has none, at growing charges of both signs, up to one that is too great for it, and beyond 4 only as far as its ions' full charges lead. Unpaired electrons are tried where one of those states has a level for them. A listed state needn't be the defect's stable one anywhere in the gap, and at a high charge may include carriers that the host traps beside it. No molecular ion was calculated as an interstitial. The supercell has 112 atoms, and its images lie 11.5 Å apart. There, at one mean-value k-point, away from Γ, VASP relaxed 140 defect structures with PBEsol, and then, with r²SCAN, each defect's best at each charge that it held. A relaxation stops, often at its first step in the second functional, once it is predicted to gain under 4 meV more in the first or 8 meV in the second, and that gain is counted. One that runs out of steps may have up to 50 meV left. The size correction (after Kumagai and Oba) uses a static permittivity of 12.1 to 13.5 by axis.", "Aligned by the mean electrostatic potential, HSE06's valence-band top lies 0.80 eV below r²SCAN's, and its conduction-band bottom 0.21 eV above r²SCAN's, whose gap is 4.46 eV with the supercell's settings. The chemical potentials are bounded by the crystal's competing phases, calculated in our DFT code with r²SCAN at 0 K, and by O₂ at 1000 K and 1 bar, with free energies from CODATA and the NIST-JANAF tables. Any lower form of its own formula is ignored.", "p-type limit: 1.35 eV, counted from the valence-band top into the gap. With the Fermi level there, the GeO₄ vacancy (4+) and the O vacancy (2+) cost nothing. This is in the growth that favours p-type doping most, with chemical potentials, counted from the elements at 0 K, of −4.96 eV for Sr, −4.90 eV for Ge and −1.10 eV for O, in equilibrium with O₂ gas at 1000 K and 1 bar.", "In that growth, with the Fermi level at the valence-band top, the formation energies, in the order in which the donors would pin it, are −5.41 eV for the GeO₄ vacancy (4+), −2.71 eV for the O vacancy (2+), −2.29 eV for the GeO₄ vacancy (3+, spin 1/2), −2.47 eV for Sr on O (4+), −2.03 eV for Ge on O (6+), −0.65 eV for interstitial Sr (2+), −1.05 eV for interstitial Ge (4+), −0.21 eV for Ge on O (5+, spin 1/2), −0.05 eV for Sr on O (3+, spin 1/2), 0.40 eV for Ge on O (4+), 0.59 eV for Ge on Sr (2+), 1.10 eV for interstitial Ge (3+, spin 1/2), 0.89 eV for the O vacancy (+, spin 1/2), 2.77 eV for Ge on O (3+, spin 1/2), 2.35 eV for O on Ge (2+), 2.52 eV for interstitial Ge (2+), 2.97 eV for Sr on O (2+), 4.69 eV for O on Sr (2+), 4.91 eV for Ge on O (2+), 3.35 eV for Ge on Sr (+, spin 1/2), 3.69 eV for O on Ge (+, spin 1/2), 4.93 eV for O on Sr (+, spin 1/2), 6.45 eV for interstitial Ge (+, spin 1/2) and 8.95 eV for Ge on O (+, spin 1/2). For a lower form of O on Sr (2+) there is only a rough estimate from PBEsol, by which it would pin the Fermi level later. Around the GeO₄ vacancy (4+), one O atom nearby moves 1.0 Å.", "n-type limit: not settled, since the atoms didn't settle around one form of O on Ge (6−), which might pin first. The structures that did settle put it at 0.73 eV or more, counted from the conduction-band bottom into the gap. With the Fermi level at that value, interstitial O (2−) costs nothing. This is with chemical potentials, counted from the elements at 0 K, of −2.29 eV for Sr, 0.00 eV for Ge and −3.66 eV for O, in equilibrium with elemental Ge and solid SrO from the Materials Project.", "In that growth, with the Fermi level at the conduction-band bottom, the formation energies, in the order in which the acceptors would pin it, are −1.46 eV for interstitial O (2−), −1.27 eV for the Sr vacancy (2−), −1.88 eV for the Ge vacancy (4−), −1.62 eV for O on Sr (4−), 0.72 eV for the Ge vacancy (3−, spin 1/2), 0.97 eV for Ge on O (4−), 2.06 eV for O on Ge (6−), 1.13 eV for O on Sr (3−, spin 1/2), 2.17 eV for O on Ge (5−, spin 1/2), 1.93 eV for O on Ge (4−), 1.46 eV for Ge on O (3−, spin 1/2), 1.80 eV for Ge on O (2−), 4.11 eV for O on Ge (3−, spin 1/2), 1.59 eV for interstitial O (−, spin 1/2), 3.31 eV for O on Sr (2−), 3.59 eV for Sr on O (2−), 2.61 eV for the Sr vacancy (−, spin 1/2), 2.92 eV for Ge on O (−, spin 1/2), 6.28 eV for O on Ge (2−), 4.89 eV for Sr on O (−, spin 1/2), 7.10 eV for O on Sr (−, spin 1/2) and 9.34 eV for O on Ge (−, spin 1/2). Where a defect costs more at a greater charge, by these energies it never takes that charge with the Fermi level in the gap. For Sr on O (4−) there is only a rough estimate from PBEsol, by which it would pin the Fermi level later. Interstitial O (2−) has 1 Ge at 1.84 Å and 3 Sr at 2.40 to 2.57 Å, and 2 O atoms have moved 0.7 to 0.8 Å away from it.", "HSE06 often falls short in a gap this wide. DD-RSH-CAM, a hybrid whose exact exchange follows the crystal's screening in r²SCAN, puts the band edges 7.4 eV apart, by our DFT code and without spin–orbit coupling. In oxides that is often 0.5 eV or more too wide. With its edges in place of HSE06's, the same defects would give a p-type limit of 2.72 eV. In our tests on four oxides and nitrides, published n-type limits lay within about 0.2 eV of DD-RSH-CAM's, and three p-type ones between the two hybrids'.", "O on Sr (4+), O on Sr (3+), O on Ge (4+) and O on Ge (3+) are left out, since each doesn't hold that charge here, and takes electrons from the valence band or from distant atoms. Whether a defect holds a charge was tested only in PBEsol or r²SCAN, so a state that is left out might be held with the Fermi level between r²SCAN's band edge and HSE06's. One of the runs for each of O on Ge (2+) and Sr on O (4+) gave no usable energy, so a cheaper form may have been missed."]}, "run_times": {"this_property": ["Our DFT code, r²SCAN single point (56 atoms, 12 k-points): 36 s on 4 vCPUs (AMD EPYC).", "Our DFT code, HSE06 single point (56 atoms, 8 k-points): 2.8 min on 32 vCPUs (AMD EPYC).", "Our DFT code, r²SCAN single point with band energies (56 atoms, 30 k-points, bands at 4 k-points): 22 s on 16 vCPUs (AMD EPYC).", "Our DFT code, r²SCAN DFPT Γ-point phonons, permittivity and Born charges with their ground state (56 atoms, 12 k-points, further k-points of its own for the field's response): 6.8 min on 16 vCPUs (AMD EPYC).", "pydefect, finite-size charge corrections, 184 runs: 2 to 4 s each on 4 vCPUs, summing to 6.9 min.", "Our DFT code, r²SCAN DFPT permittivity and Born charges with their ground state (56 atoms, 12 k-points, further k-points of its own for the field's response): 85 s on 16 vCPUs (AMD EPYC).", "Our DFT code, RPA@r²SCAN dielectric matrix at one q-point with its ground state (56 atoms, 2 k-points, 3,485 empty bands, 100 eV screening cutoff): 8.3 min on 16 vCPUs (AMD EPYC).", "Our DFT code, DD-RSH-CAM single point (56 atoms, 8 k-points): 4.7 min on 32 vCPUs (AMD EPYC).", "Its runs, timed or not, include those on the perfect crystal, and any on an element, but not those behind its hull of competing phases."]}}